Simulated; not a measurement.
{"material": "amorphous Hf₇₄Y₁₅Si₁₁ oxide", "nominal_atomic_percent": {"Hf": 25.3, "O": 65.81, "Si": 3.76, "Y": 5.13}, "how_its_cells_were_made": "The learned potential PET-MAD-S 1.6 cooled 6 melts of about 100 atoms (starting temperature 4300 to 4500 K) at 95 to 99 K/ps, with its pressure corrected to DFT's, to 45% of their starting temperature, and then to 300 K in a few ps. VASP, in r²SCAN+rVV10 without spin, then relaxed each glass's atoms and volume at 0 K. Springs kept the hot anions from pairing. So fast a quench leaves more disorder than a real glass has, and the composition may really crystallise or unmix.", "cell": "Number 1 of 6. One cell's values scatter about the glass's.", "atoms_in_the_cell": {"Hf": 25, "O": 67, "Si": 4, "Y": 6}, "structure": {"method": "A learned potential's quench, last relaxed in r²SCAN+rVV10 by our DFT code.", "cubic_cell_side_angstrom": 10.779, "positions_angstrom": {"Hf": [[1.51, 9.97, 0.13], [9.61, 4.02, 1.27], [5.03, 4.9, 4.97], [6.12, 8.68, 1.86], [10.53, 3.91, 8.49], [2.44, 4.21, 3.1], [10.18, 3.91, 4.5], [8.36, 6.27, 9.66], [0.36, 9.01, 3.55], [6.91, 2.97, 9.95], [8.93, 8.63, 7.58], [3.86, 10.72, 3.85], [7.52, 3.83, 6.67], [6.22, 6.73, 7.24], [3.46, 8.02, 6.11], [4.39, 7.44, 9.87], [1.4, 7.21, 8.75], [0.53, 6.51, 5.73], [3.78, 0.86, 9.36], [5.49, 1.19, 6.62], [2.39, 2.4, 6.18], [3.0, 7.38, 2.43], [5.77, 5.04, 1.28], [0.92, 1.4, 3.01], [4.29, 2.09, 1.21]], "O": [[10.66, 7.65, 7.28], [4.34, 9.61, 5.41], [8.3, 1.35, 10.13], [3.26, 2.59, 10.22], [1.87, 10.58, 3.86], [10.66, 5.81, 9.02], [2.87, 6.03, 9.47], [10.24, 10.61, 10.11], [3.58, 5.85, 3.56], [6.98, 8.6, 6.53], [1.71, 8.93, 1.93], [6.82, 0.3, 5.27], [1.85, 0.2, 9.01], [4.98, 6.84, 5.48], [6.32, 6.57, 9.39], [5.39, 4.83, 7.17], [0.53, 3.46, 2.51], [5.41, 8.92, 10.75], [6.9, 6.84, 1.82], [8.96, 9.63, 5.61], [10.02, 8.4, 1.95], [3.83, 2.15, 7.65], [9.67, 6.12, 0.67], [8.87, 2.29, 2.17], [10.04, 4.82, 6.3], [0.6, 2.32, 4.92], [8.65, 2.69, 5.33], [10.47, 3.41, 10.4], [4.56, 7.77, 7.85], [7.09, 8.76, 3.84], [1.43, 0.62, 6.45], [2.1, 8.96, 7.4], [2.81, 2.08, 2.8], [1.03, 5.08, 4.4], [6.64, 2.39, 7.9], [6.15, 4.65, 3.28], [4.37, 6.71, 1.07], [9.91, 1.89, 8.01], [7.19, 5.52, 5.56], [1.9, 7.89, 4.54], [10.03, 7.46, 4.45], [5.24, 0.98, 2.77], [3.9, 4.08, 1.68], [5.17, 10.7, 8.15], [0.45, 8.04, 10.46], [5.38, 4.26, 10.1], [10.13, 0.06, 3.59], [3.27, 3.78, 4.95], [7.78, 4.57, 0.32], [3.28, 0.22, 0.49], [2.19, 6.44, 6.88], [8.24, 6.66, 7.65], [5.56, 1.33, 10.34], [7.35, 10.07, 1.23], [6.21, 2.94, 1.34], [8.32, 4.21, 8.6], [2.76, 8.59, 9.89], [4.33, 8.93, 2.79], [3.92, 1.31, 5.33], [6.03, 3.0, 5.42], [0.66, 0.62, 1.29], [9.05, 4.83, 3.16], [8.41, 8.33, 9.54], [10.5, 10.15, 7.68], [8.23, 10.63, 8.11], [1.59, 3.55, 7.66], [1.26, 6.42, 1.78]], "Si": [[1.32, 10.33, 7.63], [9.39, 0.67, 8.99], [7.36, 9.54, 5.23], [0.01, 7.25, 1.05]], "Y": [[8.01, 6.62, 3.75], [9.22, 0.27, 1.29], [3.66, 4.16, 8.74], [6.78, 10.26, 9.78], [9.85, 0.82, 5.93], [6.91, 2.38, 3.39]]}}, "density": {"method": "The volume that VASP's r²SCAN+rVV10 gave after the learned potential's quench.", "known_error": "It was 4% from the measured density (root mean square) in 45 oxide glasses and dense films.", "g_per_cm3": 8.19}, "thermal_conductivity": {"method": "Calculated by the harmonic theory of Allen and Feldman, in r²SCAN+rVV10 without spin, by our plane-wave PAW DFT code. That relaxed the cell's atoms again at its volume, to 0.003 eV/Å, and found its force constants by perturbation theory, at 500 eV and Γ. They were interpolated to 4×4×4 wavevectors, with the long-ranged forces of the Born charges. A mode's diffusivity sums its couplings to the others by the heat flux, and we gave that sum's delta function a Gaussian's standard deviation of 1.1 meV, which is four spacings of the lower half of the modes. The modes have Bose–Einstein statistics, and the structure is frozen at every temperature. Anharmonicity, the long free paths of sound waves, any electrons' heat and a film's interfaces are left out.", "known_error": "It usually reads low, and it failed its check on films. For about 55 bulk oxide glasses at room temperature, it gave a median 0.8 of the measured value, and 0.65 to 1.1 for eight in ten. About a quarter of those were measured as diffusivities, which we multiplied by our own heat capacities. For 19 oxide and nitride films the median was 0.8 too, but that range was 0.5 to 1.6, and it predicted the changes between one laboratory's films no better than assuming none. In–Zn and In–Ga–Zn oxides read 0.45 to 0.75, and no oxide of Hf or Zr could be checked. Other temperatures are nearly unchecked, and the cold values can be much lower still, as Si₃N₄'s was at 100 K.", "at_300_k_w_per_m_k": 0.816, "along_x_y_and_z_at_300_k_w_per_m_k": [0.797, 0.822, 0.831], "by_temperature_w_per_m_k": {"100 K": 0.403, "150 K": 0.559, "200 K": 0.675, "250 K": 0.758, "300 K": 0.816, "400 K": 0.889, "500 K": 0.929, "600 K": 0.953}}, "dielectric_response": {"method": "Perturbation theory in r²SCAN+rVV10 by our DFT code, on a shifted 2×2×2 mesh, with the ions' part from the harmonic modes at Γ. One soft mode can dominate that part in a cell.", "known_error": "These weren't themselves checked against measurements. In 356 oxide cells both constants were a median 2% above those of a method in VASP, whose static constant erred by about 25% against measured oxides. That one was 1.6 to 1.8 times too high for five of nine films with much La or Zr, and only 0.4 to 0.6 of the four highest measured constants, those of Nb₂O₅, SrTa₂O₆, LaLuO₃ and a bismuth borate.", "electronic_dielectric_constant": 4.14, "static_dielectric_constant": 19.8, "mean_born_charges_e": {"Hf": 4.94, "O": -2.41, "Si": 3.59, "Y": 3.95}}, "run_times": ["r²SCAN+rVV10 relaxation, perturbation theory with a field and Allen–Feldman sums in our DFT code (102 atoms): 794 s on 16 vCPUs (AMD EPYC)."]}